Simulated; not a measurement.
{"formula": "LaIr5", "space_group": "P6/mmm", "property": "surface energy and work function", "of": {"face": "(1 1 -2 0)", "terminations": ["LaIr3, with 2 Ir at 1.34 Å beneath it as cut", "2 Ir, with LaIr3 at 1.34 Å beneath it as cut"]}, "method": {"name": "r²SCAN on a slab", "program": "dft", "known_error": "In our r²SCAN tests, work functions were 0.2 eV too low on average and up to 0.7 (37 faces of 16 crystals), and five elements' mean surface energies within 21% of measurement; compounds' are untested."}, "notes": ["The surface stress is rough: in our test on one face of a metal, it went from 0.8 to 1.9 N/m with the mesh and the thickness.", "The cut breaks 30.1 La–Ir (3.09 to 3.43 Å) and 25.1 Ir–Ir (2.65 to 3.09 Å) bonds per nm², for the two new faces together.", "The slab's two sides differ, so its energy and stress are their means, and any pair of numbers is in the order of the terminations.", "The slab is bare and stoichiometric. A learned potential (PET-OMat) chose its cut and starting positions, from which r²SCAN relaxed it, with its middle held. A reconstruction may have been missed, and no other thickness was tried.", "The values leave out spin–orbit coupling.", "The remaining notes are on the crystal's structure and ground state.", "A real form can lie above another if it is made at high pressure or temperature. DFT can also misrank two forms, as r²SCAN puts rutile above anatase, and hcp Co above bcc."], "caution": "Some of these results are doubtful; see the notes after them.", "structure": {"cell": {"a": 5.353, "c": 4.303}, "sites": [["La", "1a", 0, 0, 0], ["Ir", "2c", "1/3", "2/3", 0], ["Ir", "3g", 0.5, 0, 0.5]], "relaxed_in": "r²SCAN", "starting_structure": "a measured one from the Crystallography Open Database", "slab": {"atoms": 30, "thickness_A": 13.4, "surface_cell": {"a": 4.3, "b": 9.27, "gamma": 90.0}}}, "values": {"mean_surface_energy_J_per_m2": 2.05, "work_function_eV": [3.99, 4.29], "mean_tensile_surface_stress_averaged_over_directions_N_per_m": 1.0, "outer_atoms_move_out_from_slab_middle_A": [{"Ir": -0.24, "La": -0.13}, {"Ir": -0.12}]}, "ground_state": {"method": "r²SCAN", "program": "dft", "energy_above_hull_meV_per_atom": 81, "magnetic_order": "none"}, "notes_on_the_results": {"notes": ["Another cut of this face, which the learned potential puts about as low or lower, wasn't calculated to the end or failed a check.", "The remaining notes are on the crystal's structure and ground state.", "Another structure of this formula, one built by analogy with a form of LaCo₅, in space group Imma, lies 79 meV per atom below the crystal."]}, "run_times": {"this_property": ["The learned potential PET-OMat, first guess at the structure, which DFT may not use (6 atoms): 7 s on 4 vCPUs (AMD EPYC).", "The learned potential PET-OMat, screening and relaxations of candidate slabs, 3 runs (at most 112 atoms): from 60 s (1 face) to 5.5 min (12 faces) on 16 vCPUs, summing to 7.8 min.", "r²SCAN relaxation in a fixed cell, 5 runs (cell with vacuum): from 20 s (24 atoms, 49 k-points, 4 steps) to 2.1 min (48 atoms, 28 k-points, 7 steps) on 16 vCPUs (AMD EPYC), summing to 5.7 min.", "r²SCAN single point, 7 runs: from 18 s (12 atoms, 1,056 k-points) to 2.0 min (48 atoms, 66 k-points, cell with vacuum) on 16 vCPUs (AMD EPYC), summing to 6.0 min.", "r²SCAN single point, 3 runs (6 atoms): from 14 s (1,936 k-points) to 54 s (2,002 k-points) on 4 vCPUs (AMD EPYC), summing to 1.8 min.", "Together these used 5.3 vCPU-hours.", "These runs were for 5 cuts of its faces together."]}}